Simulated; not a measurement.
{"formula": "PrAuSn", "space_group": "P6_3mc", "property": "plasma frequency and Fermi velocity", "method": {"name": "r²SCAN", "program": "Our DFT code and BoltzTraP2 26.3.1", "known_error": "In our tests on 28 metals, its plasma frequencies missed the measured ones by 13% in the median and were mostly too high, most of all in the magnets Fe and FeSn, at 1.7 and 2.6 times the measured."}, "notes": ["BoltzTraP2 interpolated the bands from 1820 irreducible k-points. The sums over the Fermi surface are at 300 K, without spin–orbit coupling. The plasma frequency is Drude's, unscreened. All electrons are taken to have one mean free path λ, which isn't calculated. Correlations that make electrons heavier are left out.", "The remaining notes are on the crystal's structure and ground state.", "A real form can lie above another if it is made at high pressure or temperature. DFT can also misrank two forms, as r²SCAN puts rutile above anatase, and hcp Co above bcc.", "Pr is calculated as trivalent, with its 4f electrons held in the core, so their moment and levels are left out. Its PAW file is pslibrary's, regenerated with an added f projector that was set by agreement with VASP.", "The ground state's values with spin–orbit coupling are our DFT code's without it, plus the changes that VASP finds in r²SCAN, since our DFT code can't add it with our PAW files that hold 4f electrons in the core."], "caution": "Some of these results are doubtful; see the notes after them.", "structure": {"cell": {"a": 4.756, "c": 7.803}, "sites": [["Pr", "2a", 0, 0, 0], ["Au", "2b", "1/3", "2/3", 0.188], ["Sn", "2b", "1/3", "2/3", 0.7751]], "relaxed_in": "r²SCAN", "starting_structure": "a calculated one from the Materials Project"}, "values": {"plasma_frequency_eV": 1.42, "rms_fermi_velocity_1e5_m_per_s": 3.31, "resistivity_times_mean_free_path_1e-16_ohm_m2": 134, "lowest_plasma_frequency_eV": 0.94, "highest_plasma_frequency_eV": 1.61, "resistivity_times_mean_free_path_along_best_axis_1e-16_ohm_m2": 123, "resistivity_times_mean_free_path_along_worst_axis_1e-16_ohm_m2": 161}, "ground_state": {"method": "r²SCAN", "program": "our DFT code", "energy_above_hull_meV_per_atom": 14, "magnetic_order_without_4f_moments": "none"}, "notes_on_the_results": {"notes": ["The plasma frequency is 1.61 eV in the ab plane and 0.94 along c, with a root mean square of 1.42. On their own k-mesh, these sums have 0.18 states per eV and atom at the Fermi level.", "The resistivity times λ is 123 × 10⁻¹⁶ Ω m² in the ab plane and 161 along c, with a harmonic mean of 134.", "In this method it has few carriers, whose number rests on a slight overlap of the bands, so these figures are only rough.", "The remaining notes are on the crystal's structure and ground state.", "The crystal lies 14 meV per atom above another structure of this formula, one built by analogy with a form of SmAuSn, in space group F-43m."]}, "run_times": {"this_property": ["Our DFT code, r²SCAN single point with band energies, 2 runs (6 atoms, 320 k-points): 22 s (bands at 56 k-points) and 31 s (bands at 120 k-points) on 4 vCPUs (AMD EPYC).", "Our DFT code, r²SCAN single point with band energies, 7 runs (6 atoms, 320 k-points): from 12 s (bands at 320 k-points) to 30 s (bands at 1,820 k-points) on 16 vCPUs (AMD EPYC), summing to 1.9 min.", "BoltzTraP2, band interpolation and Boltzmann transport, 5 runs (6 atoms, 4 bands): from 5 s (120 irreducible k-points) to 41 s (1,820 irreducible k-points) on 4 vCPUs (Intel Xeon), summing to 70 s.", "Together these used 38 vCPU-minutes."]}}